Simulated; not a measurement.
{"formula": "HfRuPt2", "space_group": "P4/mmm", "property": "Mössbauer parameters", "of": {"nucleus": "99Ru"}, "method": {"name": "r²SCAN", "program": "dft", "known_error": "In our tests its isomer shifts missed 11 measured ones by 0.06 mm/s on average, of a range of 1.9."}, "notes": ["The parameters are for atoms at rest. Velocities are for the γ ray of 89.4 keV. The coupling is eQVzz, for the excited level's tabulated quadrupole moment Q of +231 mb (Stone, IAEA, INDC(NDS)-0833, 2021).", "The isomer shift is against Ru metal, from the density at the nucleus by a straight line that is fitted to the measured shifts of 11 sites. Four of those are complex ions, which we calculated in salts of our own choice. We haven't compared this nucleus's calculated couplings with measured ones.", "Spin–orbit coupling is left out, which can move the gradients at and beside Hf and Pt. In our tests it moved some heavy elements' by next to nothing, and Bi's in Bi₂Se₃ by over half."], "structure": {"cell": {"a": 3.914, "c": 4.079}, "sites": [["Hf", "1a", 0, 0, 0], ["Ru", "1c", 0.5, 0.5, 0], ["Pt", "2e", 0, 0.5, 0.5]], "relaxed_in": "r²SCAN", "starting_structure": "a calculated one from the Alexandria database"}, "values": {"sites": {"Ru": {"isomer_shift_mm_per_s": -0.31, "quadrupole_coupling_mm_per_s": -0.22, "Vzz_1e21_V_per_m2": -2.86, "asymmetry": 0, "Vzz_axis": "along c"}}}, "ground_state": {"method": "r²SCAN", "program": "dft", "energy_above_hull_meV_per_atom": 35, "magnetic_order": "none"}, "notes_on_the_results": {"notes": ["By Löwdin's projections, Ru's d orbitals hold 7.41 electrons, and dxy + dx²−y² − (dxz + dyz)/2 − dz² is +0.13, with z along the axis of Vzz. These counts move charge from anions to cations, so they compare only between sites with like neighbours, and to about 0.03 electron. A positive imbalance makes Vzz more positive, but uneven p orbitals, which aren't counted, often outweigh it."]}, "run_times": {"this_property": ["r²SCAN single point with electric field gradients (4 atoms, 15,200 k-points): 21 s on 16 vCPUs (AMD EPYC).", "r²SCAN single point with electric field gradients (4 atoms, 6,300 k-points): 31 s on 4 vCPUs (AMD EPYC).", "r²SCAN single point (4 atoms, 3,168 k-points): 24 s on 4 vCPUs (AMD EPYC).", "Together these used 9.3 vCPU-minutes."]}}